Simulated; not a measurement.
{"formula": "Bi3SbSe3", "space_group": "P2_1/m", "property": "band gap", "method": {"name": "HSE06, without phonons or spin–orbit coupling, but for the values that name the coupling", "program": "dft", "known_error": "In our tests on 56 compounds of Tl, Pb or Bi, HSE06 without spin–orbit coupling missed the measured gap by 0.5 eV on average, and was usually too wide."}, "notes": ["HSE06's band edges were sought on its k-mesh, at points where the ground state's bands lie at or near their edges, and where its own levels pointed to a narrower gap. So a place that symmetry doesn't fix is usually taken from those bands, and is only rough.", "The change that spin–orbit coupling makes to the gap is from HSE06 made self-consistent with it.", "In our tests on 16 gaps under 4 eV, HSE06 with the coupling was 0.2 eV narrower than measured on average, and it can be 1 eV narrower in an ionic crystal.", "Coordinates of k are in the reciprocal axes of the conventional cell."], "caution": "Some of these results are doubtful; see the notes after them.", "structure": {"cell": {"a": 8.706, "b": 4.248, "c": 12.115, "beta": 91.63}, "sites": [["Bi", "2e", 0.0985, 0.25, 0.1468], ["Bi", "2e", 0.617, 0.25, 0.1476], ["Bi", "2e", 0.641, 0.25, 0.6222], ["Sb", "2e", 0.6247, 0.25, 0.881], ["Se", "2e", 0.1191, 0.25, 0.876], ["Se", "2e", 0.1266, 0.25, 0.3716], ["Se", "2e", 0.6016, 0.25, 0.3794]], "relaxed_in": "r²SCAN+rVV10", "starting_structure": "a calculated one from the Alexandria database"}, "values": {"band_gap_eV": 0.69, "gap_type": "indirect", "valence_top_at": "near k = (0.07, 0, 0.17)", "conduction_bottom_at": "near k = (0.01, 0.47, 0.03)", "least_direct_gap_eV": 0.76, "least_direct_gap_at": "near k = (0.07, 0, 0.17)", "band_gap_with_spin_orbit_eV": 0.0}, "ground_state": {"method": "r²SCAN+rVV10", "program": "dft", "energy_above_hull_meV_per_atom": 80, "band_gap_eV": 0.55, "band_gap_with_spin_orbit_eV": 0.0, "magnetic_order": "none"}, "notes_on_the_results": {"notes": ["With the coupling, any gap is under 0.05 eV."]}, "run_times": {"this_property": ["HSE06 single point with band energies (14 atoms, 48 k-points, bands at 8 k-points): 29 s on 32 vCPUs (AMD EPYC).", "HSE06 single point with band energies, 2 runs (14 atoms, bands at 10 k-points): 68 s (8 k-points) and 68 s (30 k-points) on 16 vCPUs (Intel Xeon).", "HSE06+SOC single point with band energies, 4 runs (14 atoms, 30 k-points): from 13 min (bands at 13 k-points) to 15 min (bands at 14 k-points) on 8 vCPUs, summing to 53 min.", "Together these used 8.0 vCPU-hours."]}}